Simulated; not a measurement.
{"formula": "BaAl2Cl8", "space_group": "P2/c", "property": "infrared spectrum", "method": {"name": "r²SCAN+rVV10, from the harmonic vibrations at Γ and the Born charges, with the response to a field in r²SCAN", "program": "dft", "known_error": "In our tests of r²SCAN on 200 measured infrared and Raman lines of 41 crystals, half of the frequencies were within 1.6% and nine in ten within 7%, soft ones worst, but no intensity was compared with a measurement."}, "notes": ["By symmetry, the optical modes are 16Ag + 17Bg, seen in Raman spectra alone; and 15Au + 15Bu, seen in infrared spectra alone.", "Only a few kinds of bond are examined in naming a mode's motion, so it may also stretch others.", "The lines are at their harmonic, transverse frequencies. Stability away from Γ wasn't calculated. Intensities are areas, averaged over directions and for a mole of the formula as it's written. A relative one has the largest as 100, and is null where symmetry forbids the line. Brackets give the direction of the field that is absorbed. Only the main shares of the kinetic energy are given.", "The remaining notes are on the crystal's structure and ground state.", "The gap of a halide in r²SCAN+rVV10 is typically 25 to 35% too narrow, by our tests."], "caution": "Some of these results are doubtful; see the notes after them.", "structure": {"cell": {"a": 7.541, "b": 7.114, "c": 12.41, "beta": 102.79}, "sites": [["Ba", "2e", 0, 0.1405, 0.25], ["Al", "4g", 0.2114, 0.2807, 0.947], ["Cl", "4g", 0.0728, 0.208, 0.602], ["Cl", "4g", 0.2602, 0.4441, 0.3897], ["Cl", "4g", 0.2929, 0.28, 0.1239], ["Cl", "4g", 0.3554, 0.0749, 0.8734]], "relaxed_in": "r²SCAN+rVV10", "starting_structure": "a calculated one from the Materials Project"}, "values": {"infrared_active_lines": 30, "strongest_line_cm-1": 495, "its_intensity_km_per_mol": 663, "total_intensity_km_per_mol": 2071, "highest_polar_longitudinal_frequency_cm-1": 537, "lines": [{"frequency_cm-1": 20, "symmetry": "Bg", "relative_intensity": null, "raman_active": true, "kinetic_energy": "Cl 75%, Ba 22%", "motion": "turns AlCl₄ groups"}, {"frequency_cm-1": 29, "symmetry": "Bu (⊥ b)", "relative_intensity": 2, "raman_active": false, "kinetic_energy": "Cl 82%"}, {"frequency_cm-1": 38, "symmetry": "Ag", "relative_intensity": null, "raman_active": true, "kinetic_energy": "Cl 67%, Ba 25%"}, {"frequency_cm-1": 38, "symmetry": "Au (∥ b)", "relative_intensity": 0, "raman_active": false, "kinetic_energy": "Cl 95%", "motion": "turns AlCl₄ groups"}, {"frequency_cm-1": 39, "symmetry": "Bg", "relative_intensity": null, "raman_active": true, "kinetic_energy": "Cl 51%, Ba 41%"}, {"frequency_cm-1": 54, "symmetry": "Au (∥ b)", "relative_intensity": 0, "raman_active": false, "kinetic_energy": "Cl 87%", "motion": "shifts AlCl₄ groups"}, {"frequency_cm-1": 55, "symmetry": "Bu (⊥ b)", "relative_intensity": 0, "raman_active": false, "kinetic_energy": "Cl 94%", "motion": "turns AlCl₄ groups"}, {"frequency_cm-1": 56, "symmetry": "Bg", "relative_intensity": null, "raman_active": true, "kinetic_energy": "Cl 63%, Ba 34%"}, {"frequency_cm-1": 57, "symmetry": "Ag", "relative_intensity": null, "raman_active": true, "kinetic_energy": "Cl 75%, Ba 15%"}, {"frequency_cm-1": 61, "symmetry": "Ag", "relative_intensity": null, "raman_active": true, "kinetic_energy": "Cl 83%"}, {"frequency_cm-1": 63, "symmetry": "Bg", "relative_intensity": null, "raman_active": true, "kinetic_energy": "Cl 80%"}, {"frequency_cm-1": 65, "symmetry": "Au (∥ b)", "relative_intensity": 1, "raman_active": false, "kinetic_energy": "Cl 81%"}, {"frequency_cm-1": 66, "symmetry": "Bu (⊥ b)", "relative_intensity": 2, "raman_active": false, "kinetic_energy": "Cl 74%, Ba 21%"}, {"frequency_cm-1": 77, "symmetry": "Bg", "relative_intensity": null, "raman_active": true, "kinetic_energy": "Cl 94%"}, {"frequency_cm-1": 81, "symmetry": "Ag", "relative_intensity": null, "raman_active": true, "kinetic_energy": "Cl 90%"}, {"frequency_cm-1": 83, "symmetry": "Au (∥ b)", "relative_intensity": 0, "raman_active": false, "kinetic_energy": "Cl 87%", "motion": "shifts AlCl₄ groups"}, {"frequency_cm-1": 84, "symmetry": "Ag", "relative_intensity": null, "raman_active": true, "kinetic_energy": "Cl 78%, Ba 21%"}, {"frequency_cm-1": 87, "symmetry": "Bg", "relative_intensity": null, "raman_active": true, "kinetic_energy": "Cl 83%, Al 16%", "motion": "shifts AlCl₄ groups"}, {"frequency_cm-1": 89, "symmetry": "Ag", "relative_intensity": null, "raman_active": true, "kinetic_energy": "Cl 83%, Al 17%", "motion": "shifts AlCl₄ groups"}, {"frequency_cm-1": 90, "symmetry": "Bu (⊥ b)", "relative_intensity": 5, "raman_active": false, "kinetic_energy": "Cl 65%, Ba 34%"}, {"frequency_cm-1": 93, "symmetry": "Au (∥ b)", "relative_intensity": 7, "raman_active": false, "kinetic_energy": "Cl 61%, Ba 38%"}, {"frequency_cm-1": 101, "symmetry": "Bu (⊥ b)", "relative_intensity": 2, "raman_active": false, "kinetic_energy": "Ba 46%, Cl 43%"}, {"frequency_cm-1": 104, "symmetry": "Bg", "relative_intensity": null, "raman_active": true, "kinetic_energy": "Cl 51%, Ba 38%"}, {"frequency_cm-1": 109, "symmetry": "Au (∥ b)", "relative_intensity": 0, "raman_active": false, "kinetic_energy": "Cl 96%", "motion": "turns AlCl₄ groups"}, {"frequency_cm-1": 109, "symmetry": "Ag", "relative_intensity": null, "raman_active": true, "kinetic_energy": "Cl 79%"}, {"frequency_cm-1": 112, "symmetry": "Bu (⊥ b)", "relative_intensity": 0, "raman_active": false, "kinetic_energy": "Cl 89%", "motion": "turns AlCl₄ groups"}, {"frequency_cm-1": 119, "symmetry": "Bg", "relative_intensity": null, "raman_active": true, "kinetic_energy": "Cl 72%, Ba 23%"}, {"frequency_cm-1": 133, "symmetry": "Bu (⊥ b)", "relative_intensity": 1, "raman_active": false, "kinetic_energy": "Cl 98%", "motion": "bends AlCl₄ groups"}, {"frequency_cm-1": 134, "symmetry": "Bg", "relative_intensity": null, "raman_active": true, "kinetic_energy": "Cl 95%", "motion": "bends AlCl₄ groups"}, {"frequency_cm-1": 135, "symmetry": "Ag", "relative_intensity": null, "raman_active": true, "kinetic_energy": "Cl 95%", "motion": "bends AlCl₄ groups"}, {"frequency_cm-1": 145, "symmetry": "Au (∥ b)", "relative_intensity": 8, "raman_active": false, "kinetic_energy": "Cl 83%, Ba 16%", "motion": "bends AlCl₄ groups"}, {"frequency_cm-1": 153, "symmetry": "Ag", "relative_intensity": null, "raman_active": true, "kinetic_energy": "Cl 88%", "motion": "bends AlCl₄ groups"}, {"frequency_cm-1": 153, "symmetry": "Bu (⊥ b)", "relative_intensity": 5, "raman_active": false, "kinetic_energy": "Cl 90%", "motion": "bends AlCl₄ groups"}, {"frequency_cm-1": 155, "symmetry": "Au (∥ b)", "relative_intensity": 0, "raman_active": false, "kinetic_energy": "Cl 92%", "motion": "bends AlCl₄ groups"}, {"frequency_cm-1": 158, "symmetry": "Bg", "relative_intensity": null, "raman_active": true, "kinetic_energy": "Cl 82%, Ba 17%"}, {"frequency_cm-1": 169, "symmetry": "Bu (⊥ b)", "relative_intensity": 0, "raman_active": false, "kinetic_energy": "Cl 77%, Al 19%", "motion": "bends AlCl₄ groups"}, {"frequency_cm-1": 174, "symmetry": "Au (∥ b)", "relative_intensity": 1, "raman_active": false, "kinetic_energy": "Cl 81%, Al 18%", "motion": "bends AlCl₄ groups"}, {"frequency_cm-1": 174, "symmetry": "Ag", "relative_intensity": null, "raman_active": true, "kinetic_energy": "Cl 84%, Al 16%", "motion": "bends AlCl₄ groups"}, {"frequency_cm-1": 175, "symmetry": "Bg", "relative_intensity": null, "raman_active": true, "kinetic_energy": "Cl 78%, Al 19%", "motion": "bends AlCl₄ groups"}, {"frequency_cm-1": 178, "symmetry": "Bu (⊥ b)", "relative_intensity": 7, "raman_active": false, "kinetic_energy": "Cl 87%", "motion": "bends AlCl₄ groups"}, {"frequency_cm-1": 184, "symmetry": "Au (∥ b)", "relative_intensity": 0, "raman_active": false, "kinetic_energy": "Cl 88%", "motion": "bends AlCl₄ groups"}, {"frequency_cm-1": 187, "symmetry": "Bg", "relative_intensity": null, "raman_active": true, "kinetic_energy": "Cl 89%", "motion": "bends AlCl₄ groups"}, {"frequency_cm-1": 188, "symmetry": "Ag", "relative_intensity": null, "raman_active": true, "kinetic_energy": "Cl 89%", "motion": "bends AlCl₄ groups"}, {"frequency_cm-1": 199, "symmetry": "Au (∥ b)", "relative_intensity": 4, "raman_active": false, "kinetic_energy": "Cl 87%", "motion": "bends AlCl₄ groups"}, {"frequency_cm-1": 202, "symmetry": "Bu (⊥ b)", "relative_intensity": 11, "raman_active": false, "kinetic_energy": "Cl 81%", "motion": "bends AlCl₄ groups"}, {"frequency_cm-1": 205, "symmetry": "Bg", "relative_intensity": null, "raman_active": true, "kinetic_energy": "Cl 85%", "motion": "bends AlCl₄ groups"}, {"frequency_cm-1": 208, "symmetry": "Ag", "relative_intensity": null, "raman_active": true, "kinetic_energy": "Cl 88%", "motion": "bends AlCl₄ groups"}, {"frequency_cm-1": 347, "symmetry": "Au (∥ b)", "relative_intensity": 0, "raman_active": false, "kinetic_energy": "Cl 100%", "motion": "stretches Al–Cl symmetrically"}, {"frequency_cm-1": 348, "symmetry": "Bg", "relative_intensity": null, "raman_active": true, "kinetic_energy": "Cl 100%", "motion": "stretches Al–Cl symmetrically"}, {"frequency_cm-1": 350, "symmetry": "Bu (⊥ b)", "relative_intensity": 0, "raman_active": false, "kinetic_energy": "Cl 100%", "motion": "stretches Al–Cl symmetrically"}, {"frequency_cm-1": 351, "symmetry": "Ag", "relative_intensity": null, "raman_active": true, "kinetic_energy": "Cl 100%", "motion": "stretches Al–Cl symmetrically"}, {"frequency_cm-1": 478, "symmetry": "Au (∥ b)", "relative_intensity": 3, "raman_active": false, "kinetic_energy": "Al 64%, Cl 36%", "motion": "stretches Al–Cl antisymmetrically"}, {"frequency_cm-1": 478, "symmetry": "Bg", "relative_intensity": null, "raman_active": true, "kinetic_energy": "Al 64%, Cl 36%", "motion": "stretches Al–Cl antisymmetrically"}, {"frequency_cm-1": 480, "symmetry": "Bu (⊥ b)", "relative_intensity": 46, "raman_active": false, "kinetic_energy": "Al 64%, Cl 36%", "motion": "stretches Al–Cl antisymmetrically"}, {"frequency_cm-1": 480, "symmetry": "Ag", "relative_intensity": null, "raman_active": true, "kinetic_energy": "Al 65%, Cl 35%", "motion": "stretches Al–Cl antisymmetrically"}, {"frequency_cm-1": 488, "symmetry": "Ag", "relative_intensity": null, "raman_active": true, "kinetic_energy": "Al 66%, Cl 34%", "motion": "stretches Al–Cl antisymmetrically"}, {"frequency_cm-1": 489, "symmetry": "Bu (⊥ b)", "relative_intensity": 47, "raman_active": false, "kinetic_energy": "Al 66%, Cl 34%", "motion": "stretches Al–Cl antisymmetrically"}, {"frequency_cm-1": 495, "symmetry": "Bg", "relative_intensity": null, "raman_active": true, "kinetic_energy": "Al 67%, Cl 33%", "motion": "stretches Al–Cl antisymmetrically"}, {"frequency_cm-1": 495, "symmetry": "Au (∥ b)", "relative_intensity": 100, "raman_active": false, "kinetic_energy": "Al 67%, Cl 33%", "motion": "stretches Al–Cl antisymmetrically"}, {"frequency_cm-1": 499, "symmetry": "Bu (⊥ b)", "relative_intensity": 57, "raman_active": false, "kinetic_energy": "Al 67%, Cl 33%", "motion": "stretches Al–Cl antisymmetrically"}, {"frequency_cm-1": 503, "symmetry": "Bg", "relative_intensity": null, "raman_active": true, "kinetic_energy": "Al 67%, Cl 33%", "motion": "stretches Al–Cl antisymmetrically"}, {"frequency_cm-1": 506, "symmetry": "Ag", "relative_intensity": null, "raman_active": true, "kinetic_energy": "Al 68%, Cl 32%", "motion": "stretches Al–Cl antisymmetrically"}, {"frequency_cm-1": 531, "symmetry": "Au (∥ b)", "relative_intensity": 0, "raman_active": false, "kinetic_energy": "Al 67%, Cl 33%", "motion": "stretches Al–Cl antisymmetrically"}]}, "ground_state": {"method": "r²SCAN+rVV10", "program": "dft", "energy_above_hull_meV_per_atom": 0, "magnetic_order": "none"}, "notes_on_the_results": {"notes": ["The Born charges, as means over directions and each element's atoms, are 2.56 for Ba, 2.39 for Al and −0.92 for Cl. A line's dipole needn't follow from the mean Born charges, since their principal values run from −1.78 to −0.49 for Cl.", "The lowest vibration at Γ, at 20 cm⁻¹, is too near zero to tell whether the crystal would distort.", "The remaining notes are on the crystal's structure and ground state.", "Learned potentials relaxed some other structures of this formula and put them higher, and DFT didn't calculate them, so one may still be lower."]}, "run_times": {"this_property": ["r²SCAN+rVV10 finite-difference Γ-point phonons with their ground state (22 atoms, 18 k-points): 2.9 min on 16 vCPUs (AMD EPYC).", "r²SCAN DFPT permittivity and Born charges with their ground state (22 atoms, 18 k-points, further k-points of its own for the field's response): 21 s on 16 vCPUs (AMD EPYC).", "Together these used 52 vCPU-minutes."]}}